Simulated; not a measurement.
{"reaction": "AlCl2(NC4H8) → AlCl2 + NC4H8", "what": "Loss of NC4H8 from dichloro(pyrrolidino)aluminium as a radical, in the gas", "ligands": {"NC4H8": "pyrrolidino"}, "about": "Each species is calculated as one uncharged molecule in vacuum, in its lowest form found, whatever its form in a real solid, liquid or vapour. Molecules are chosen to fill series, and some have never been made.", "series": ["Loss of NC4H8 from MCl2(NC4H8) as a radical, in the gas", "Loss of X from AlCl2X as a radical, in the gas"], "method": {"program": "The DFT code, in Gaussian basis sets, with all electrons and scalar relativity (X2C).", "structures": "Shapes, conformers and spins were searched with the learned potential OrbMol-v2. The lowest few of each spin were then relaxed in PBE0-D3(BJ), which also gave the harmonic vibrations. That used x2c-TZVPPall on C and H, and the energies' basis on other atoms.", "energies": "Single points on those structures, each with a search for lower electronic states, in x2c-TZVPPall (quadruple zeta from K on) with added diffuse functions, and with no counterpoise correction. Open shells are unrestricted, and so is a singlet where that lowers it. Each species has the spin that is lowest in ωB97M-V, which is the main method. ωB97M(2) is a double hybrid.", "CCSD(T)": "On restricted Hartree–Fock orbitals, in x2c-TZVPPall, plus MP2's change on going to x2c-QZVPPall with added diffuse functions. Hf to Hg instead have cc-pwCVTZ-PP and cc-pwCVQZ-PP, with core potentials. The valence is correlated, with any shells just under it, and the rest is frozen. It isn't extrapolated to a complete basis.", "thermal_terms": "An ideal gas at 1 bar, of rigid rotors with PBE0-D3(BJ)'s unscaled harmonic vibrations. The entropy of modes under about 100 cm⁻¹ is damped by Grimme's formula. Only one conformer counts, so entropies and free energies of floppy molecules are rough. All the methods share these terms, and the spin–orbit shift.", "charges_and_bond_orders": "Intrinsic charges and spin populations come from the DFT code's own form of intrinsic atomic orbitals, and bond orders are Wiberg–Mayer indices in similar orbitals.", "spin_orbit_coupling": "Only degenerate radicals' first-order lowering is counted, from their PBE0 orbitals, or for a free atom from the DFT code's built-in PBE atom."}, "check_against_measurements": "This reaction counts as unchecked, as the check had too few cases like it. On 36 measured main-group bond enthalpies (nearly all to H, halogens or alkyls, and none of them to Ga or In), ωB97M-V is off by a mean of 10 kJ/mol (3.1%), and passes the marks that were set beforehand.", "check_of_the_search": "Of 139 random reactions that were searched again, with 2.5 times the effort and other random starts, 0 of 263 species and 2 of 32 saddles came out over 4 kJ/mol lower. The largest fall in a barrier was 41 kJ/mol (13%). The reaction enthalpies moved by a mean of 0.1 kJ/mol (0.04%). That leaves out 1 whose repeat hadn't ended.", "products_less_reactants": {"enthalpy_at_298_K_kJ_per_mol": {"ωB97M-V": 388.6, "PBE0-D3(BJ)": 361.3, "r²SCAN-D4": 352.1, "ωB97M(2)": 389.2, "CCSD(T)": 390.1}, "agreement": "The 5 values agree on its sign. They span 38 kJ/mol, or 10% of ωB97M-V's.", "its_parts_kJ_per_mol": {"ωB97M-V electronic energy": 402.0, "spin–orbit shift": 0.0, "PBE0-D3(BJ) zero-point energy": -13.9, "heating to 298 K": 0.6}, "PBE0-D3(BJ)_entropy_at_298_K_J_per_mol_K": 183, "ωB97M-V_Gibbs_energy_at_1_bar_kJ_per_mol": {"298 K": 334, "500 K": 295, "700 K": 255}, "D3(BJ)_dispersion's_part_of_PBE0's_value_kJ_per_mol": 11.9}, "the_broken_bond_in_PBE0-D3(BJ)": {"ligand": "NC4H8", "distances_Å": {"Al–N": 1.746}, "bond_order": 0.92, "relaxed_force_constant_N_per_m": 429, "ligand's_intrinsic_charge_e": -0.35, "ligand's_Bader_charge_e": -0.77, "electronic_energy_to_part_the_unrelaxed_fragments_kJ_per_mol": 389, "their_relaxation_afterwards_kJ_per_mol": {"the rest": 0, "the ligand": -16}}, "ceilings_on_the_rate": {"method": "A rough ceiling, as no path was searched: the equilibrium constant, times the rate at which the two products would rejoin if every collision of hard spheres 5 Å across did so, and at most kT/h. A barrier to rejoining, a change of spin or the need to line up makes the real rate lower, perhaps by powers of ten. It's the forward rate alone, in the high-pressure limit, so a small molecule at a reactor's pressure can be far slower, and a surface far faster. The rates aren't checked against measurements, and an error of 10 kJ/mol changes one 8-fold at 300 °C. The methods share their entropies, whose error can be tenfold too, and isn't in the spread.", "200 °C": {"log10_of_the_rate_per_s": {"ωB97M-V": -23.3, "PBE0-D3(BJ)": -20.3, "r²SCAN-D4": -19.3, "ωB97M(2)": -23.4, "CCSD(T)": -23.5}, "spread_across_methods_in_powers_of_ten": 4.2, "in_ωB97M-V": {"set_by": "the products' parting", "ΔH_kJ_per_mol": 387, "log10_of_the_prefactor_of_exp(−ΔH/RT)_per_s": 19.4}}, "300 °C": {"log10_of_the_rate_per_s": {"ωB97M-V": -15.8, "PBE0-D3(BJ)": -13.3, "r²SCAN-D4": -12.5, "ωB97M(2)": -15.8, "CCSD(T)": -15.9}, "spread_across_methods_in_powers_of_ten": 3.5, "in_ωB97M-V": {"set_by": "the products' parting", "ΔH_kJ_per_mol": 386, "log10_of_the_prefactor_of_exp(−ΔH/RT)_per_s": 19.4}}, "400 °C": {"log10_of_the_rate_per_s": {"ωB97M-V": -10.5, "PBE0-D3(BJ)": -8.4, "r²SCAN-D4": -7.7, "ωB97M(2)": -10.5, "CCSD(T)": -10.6}, "spread_across_methods_in_powers_of_ten": 2.9, "in_ωB97M-V": {"set_by": "the products' parting", "ΔH_kJ_per_mol": 385, "log10_of_the_prefactor_of_exp(−ΔH/RT)_per_s": 19.4}}}, "species": [{"species": "AlCl2(NC4H8)", "name": "dichloro(pyrrolidino)aluminium", "formula": "C4H8AlCl2N", "spin": "singlet", "starts_relaxed": {"by the learned potential": 24, "by DFT, until clearly higher": 1}, "in_PBE0-D3(BJ)": {"bonds_to_the_centre": [{"ligand": "Cl", "count": 2, "distances_Å": {"Al–Cl": 2.084}, "bond_order": 0.94, "relaxed_force_constant_N_per_m": 265, "ligand's_intrinsic_charge_e": -0.37}, {"ligand": "NC4H8", "count": 1, "distances_Å": {"Al–N": 1.746}, "bond_order": 0.92, "relaxed_force_constant_N_per_m": 429, "ligand's_intrinsic_charge_e": -0.35}], "angles_degrees": {"Cl–Al–Cl": [120], "Cl–Al–N": [120]}, "centre's_charge_e": {"intrinsic": 1.08, "Bader": 2.41}, "dipole_moment_D": 2.56, "highest_filled_level_eV": -6.85, "orbital_gap_eV": 6.0, "zero_point_energy_kJ_per_mol": 323.6, "entropy_at_298_K_J_per_mol_K": 407, "strongest_harmonic_infrared_bands_[cm⁻¹,km/mol]": [[563, 56], [611, 173], [1108, 137], [1159, 55], [2991, 126]], "atoms_Å": "Al 0.000 0.000 0.000; Cl 1.101 0.133 1.764; Cl 0.955 -0.520 -1.777; C -3.429 1.647 -0.946; C -3.370 1.923 0.570; C -2.518 0.780 1.135; N -1.714 0.335 0.010; C -2.611 0.363 -1.132; H -4.450 1.528 -1.311; H -2.976 2.467 -1.503; H -2.893 2.884 0.766; H -4.358 1.950 1.029; H -3.169 -0.036 1.478; H -1.895 1.080 1.979; H -3.278 -0.511 -1.108; H -2.063 0.331 -2.074"}}, {"species": "AlCl2", "name": "aluminium dichloride", "formula": "AlCl2", "spin": "doublet", "⟨S²⟩_in_ωB97M-V": 0.751, "starts_relaxed": {"by the learned potential": 8, "by DFT, until clearly higher": 3}, "in_PBE0-D3(BJ)": {"bonds_to_the_centre": [{"ligand": "Cl", "count": 2, "distances_Å": {"Al–Cl": 2.101}, "bond_order": 1.0, "relaxed_force_constant_N_per_m": 241, "ligand's_intrinsic_charge_e": -0.36}], "angles_degrees": {"Cl–Al–Cl": [119]}, "centre's_charge_e": {"intrinsic": 0.72, "Bader": 1.63}, "centre's_intrinsic_spin_population": 0.83, "dipole_moment_D": 1.49, "highest_filled_level_eV": -6.72, "orbital_gap_eV": 3.38, "zero_point_energy_kJ_per_mol": 7.0, "entropy_at_298_K_J_per_mol_K": 290, "strongest_harmonic_infrared_bands_[cm⁻¹,km/mol]": [[144, 7], [456, 46], [571, 169]], "atoms_Å": "Al 0.000 0.000 0.000; Cl 0.997 0.455 -1.792; Cl 0.917 -1.303 1.369"}}, {"species": "NC4H8", "name": "the neutral radical of the pyrrolidino ligand", "formula": "C4H8N", "smiles": "C1CC[N]C1", "spin": "doublet", "⟨S²⟩_in_ωB97M-V": 0.754}], "run_times": ["search over shapes, conformers and spins, with the learned potential OrbMol-v2, 3 runs (3 to 16 atoms): 9 to 50 s each on 4 vCPUs (AMD EPYC).", "PBE0-D3(BJ) relaxations and vibrations, in the DFT code (16 atoms): 138 s on 8 vCPUs (AMD EPYC).", "single points in four functionals, with PBE0's charges and bond orders, in the DFT code (16 atoms): 85 s on 8 vCPUs (AMD EPYC).", "PBE0-D3(BJ) relaxations and vibrations, in the DFT code, 2 runs (3 to 13 atoms): 31 to 39 s each on 4 vCPUs (AMD EPYC).", "single points in four functionals, with PBE0's charges and bond orders, in the DFT code, 2 runs (3 to 13 atoms): 10 to 62 s each on 4 vCPUs (AMD EPYC).", "CCSD(T) in a triple-zeta basis, and MP2 in a quadruple-zeta one, in the DFT code, 2 runs (13 to 16 atoms): 80 to 257 s each on 16 vCPUs (AMD EPYC).", "CCSD(T) in a triple-zeta basis, and MP2 in a quadruple-zeta one, in the DFT code (3 atoms): 8 s on 4 vCPUs (AMD EPYC).", "PBE0-D3(BJ) single points of the two unrelaxed fragments, in the DFT code (13 atoms): 6 s on 4 vCPUs (AMD EPYC)."]}